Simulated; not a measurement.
{"formula": "YSc(AsO4)2", "space_group": "I-4m2", "property": "electric field gradients and quadrupole couplings", "method": {"name": "r²SCAN", "program": "dft", "known_error": "In our tests on 74 crystals, 83 quadrupole couplings of various elements lay typically 10% from the measured ones, and within 25% four times in five, though small ones can be far off."}, "notes": ["The gradients are for atoms at rest. Vzz is the tensor's principal value of largest size. A coupling is the size of eQVzz/h, for the isotope's tabulated quadrupole moment Q (Stone, IAEA, INDC(NDS)-0833, 2021). A site's number counts its element's sites in the structure's order.", "The remaining notes are on the crystal's structure and ground state.", "The gap in r²SCAN is typically 20 to 30% too narrow, by our tests."], "structure": {"cell": {"a": 6.917, "c": 6.192}, "sites": [["Y", "2a", 0, 0, 0], ["Sc", "2c", 0, 0.5, 0.25], ["As", "2b", 0, 0, 0.5], ["As", "2d", 0, 0.5, 0.75], ["O", "8i", 0.1878, 0, 0.6749], ["O", "8i", 0.3205, 0, 0.0669]], "relaxed_in": "r²SCAN", "starting_structure": "a calculated one from the Alexandria database"}, "values": {"sites": {"Y": {"Vzz_1e21_V_per_m2": 3.2, "asymmetry": 0.0}, "Sc": {"Vzz_1e21_V_per_m2": -0.132, "asymmetry": 0.0, "isotope": "45Sc", "quadrupole_coupling_size_MHz": 0.702, "highest_NQR_line_MHz": 0.15}, "As1": {"Vzz_1e21_V_per_m2": -2.12, "asymmetry": 0.0, "Vzz_axis": "along c", "isotope": "75As", "quadrupole_coupling_size_MHz": 16.0, "highest_NQR_line_MHz": 7.98}, "As2": {"Vzz_1e21_V_per_m2": -5.3, "asymmetry": 0.0, "Vzz_axis": "along c", "isotope": "75As", "quadrupole_coupling_size_MHz": 39.9, "highest_NQR_line_MHz": 19.9}, "O1": {"Vzz_1e21_V_per_m2": 13.2, "asymmetry": 0.13, "isotope": "17O", "quadrupole_coupling_size_MHz": 8.19, "highest_NQR_line_MHz": 2.45}, "O2": {"Vzz_1e21_V_per_m2": 12.3, "asymmetry": 0.17, "isotope": "17O", "quadrupole_coupling_size_MHz": 7.63, "highest_NQR_line_MHz": 2.27}}}, "ground_state": {"method": "r²SCAN", "program": "dft", "energy_above_hull_meV_per_atom": 19, "magnetic_order": "none"}, "notes_on_the_results": {"notes": ["By Löwdin's projections, As1's p orbital along the axis of Vzz holds 0.66 electrons, and the two across it 0.67 each on average; As2's p orbital along the axis of Vzz holds 0.65 electrons, and the two across it 0.67 each on average. These counts move charge from anions to cations, so they compare only between sites with like neighbours, and to about 0.03 electron. In our tests an imbalance of under 0.2 electron followed the gradient poorly."]}, "run_times": {"this_property": ["r²SCAN single point with electric field gradients (12 atoms, 256 k-points): 14 s on 4 vCPUs (AMD EPYC).", "r²SCAN single point (12 atoms, 256 k-points): 14 s on 4 vCPUs (AMD EPYC).", "Together these used 1.9 vCPU-minutes."]}}